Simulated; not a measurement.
{"formula": "Ag4SiO4", "space_group": "P4_2/n", "property": "point defect", "of": {"defect": "interstitial O"}, "method": {"name": "r²SCAN supercell at one k-point, searched from several starting structures in PBEsol, relaxed in VASP, given its energies by single points in our DFT code, corrected for its size, and set against HSE06's band edges", "program": "VASP 6.6.1 for the supercells' structures, with our DFT code for their energies, our DFT code for the band edges and the permittivity, and pydefect 0.10.1 for the correction", "known_error": "This sort of defect wasn't checked systematically, but donors' levels deeper than 0.1 eV were 0.4 eV from measured ones on average, and anion vacancies' 0.6 eV; formation energies were 0.5 eV off for Schottky and Frenkel pairs, nearly all in halides, and a like calculation of neutral oxygen vacancies was 0.8 eV off. All those tests but the oxygen vacancies' had VASP's energies for the supercells, and not our DFT code's. The cells weren't relaxed again in our DFT code, which would usually change the energies only slightly."}, "notes": ["Charges from +2 to −2 were calculated, in a supercell of 72 atoms whose images lie 10.5 Å apart. There, at one mean-value k-point, away from Γ, VASP relaxed 20 defect structures with PBEsol, and then, with r²SCAN, the best at each charge that the defect held. A relaxation stops, often at its first step in the second functional, once it is predicted to gain under 4 meV more in the first or 8 meV in the second, and that gain is counted. One that runs out of steps may have up to 50 meV left. The size correction (after Kumagai and Oba) uses a static permittivity of 8.6 to 9.1 by axis.", "Each charge's spin was chosen at a k-point that splits degenerate levels, and in PBEsol unless another came close there, so a higher one may be the true one. Only its likeliest places were calculated, so a lower one may have been missed. Only the nearest neighbours are listed, so longer bonds may be left out.", "The remaining notes are on the crystal's structure and ground state.", "r²SCAN puts Cu's and Ag's filled d levels too high, so such a compound's gap is typically 0.8 to 1.5 eV too narrow, and can close."], "caution": "Some of these results are doubtful; see the notes after them.", "values": {"host_band_gap_eV": 1.85, "stable_charges": null, "transition_levels": [{"charges": "+1/0", "above_valence_band_eV": null, "below_conduction_band_eV": null}, {"charges": "0/-1", "above_valence_band_eV": null, "below_conduction_band_eV": null}], "formation_energy_with_fermi_level_at_valence_band_top_eV": {"+1": null, "0": 1.26, "-1": 2.68, "-2": 4.76}, "formation_energy_with_fermi_level_in_mid_gap_eV": 1.26, "growth_for_these_energies": {"chemical_potentials_from_elements_at_0_K_eV": {"O": -0.42}, "in_equilibrium_with": ["solid SiO₂ from the Materials Project", "solid Ag₃O from the Materials Project"]}, "unpaired_electrons": {"+1": null, "0": null, "-1": 1}}, "structure": {"origin_choice": 2, "cell": {"a": 7.415, "c": 4.758}, "sites": [["Ag", "8g", 0.0733, 0.6389, 0.208], ["Si", "2a", 0.25, 0.25, 0.25], ["O", "8g", 0.0794, 0.1871, 0.0549]], "relaxed_in": "r²SCAN", "starting_structure": "a measured one from the Crystallography Open Database"}, "ground_state": {"method": "r²SCAN", "program": "our DFT code", "energy_above_hull_meV_per_atom": 0, "magnetic_order": "none"}, "notes_on_the_results": {"notes": ["Aligned by the mean electrostatic potential, HSE06's valence-band top lies 0.68 eV below r²SCAN's, and its conduction-band bottom 0.20 eV above r²SCAN's, whose gap is 0.97 eV with the supercell's settings. Unless it is said below, a deep level stays put while those edges move, so its depth changes by that edge's shift.", "The formation energies and levels are from single points in our DFT code with r²SCAN, at the same k-point, on the structures that VASP relaxed: the perfect cell's and the defect's at charges of +2, +1, 0, −1 and −2. The elements' energies are our DFT code's too, as the chemical potentials are. The structures, the spins, the orbitals that decide which states count and the relaxation that follows a capture are VASP's. So are r²SCAN's own gap and band edges above.", "At a charge of −1, with one unpaired electron and 61% of the atoms' spin on one Ag and one O, it has 4 Ag at 2.02 to 2.26 Å. At a charge of 0, with two unpaired electrons and 63% of the atoms' spin on one O and two Ag, it has 4 Ag at 2.05 to 2.32 Å. At a charge of +1, with three unpaired electrons and 48% of the atoms' spin on one O and two Ag, it has 4 Ag at 2.12 to 2.23 Å.", "At a charge of −2 it or the atoms near it can rearrange, but the best such structure that was found seems to miss being stable by 0.24 eV (which isn't settled) where it comes nearest: it has 4 Ag at 2.05 to 2.27 Å.", "By these energies the crystal can't form from O₂ at 1000 K and 1 bar (−1.10 eV for O), so the growth that needs the least of that gas is taken, whether or not it is the best. From its element at 0 K, whatever else that would form, it costs 0.42 eV less.", "The following capture's numbers are only for information, and aren't settled, since the energy of one of its two charges isn't. At a charge of +1 the defect can capture an electron from the conduction-band bottom, which frees 1.14 eV. The atoms then move, by 3.8 amu^½ Å in mass-weighted distance, and give 0.29 eV to phonons, so the emission peaks at 0.85 eV. Of that relaxation, 0.13 eV is the correction for the cell's size, mostly for the ions' polarisation beyond it. The motion and its forces are only those within the cell. By the forces that set off that motion, the phonons' mean energy is 51 meV. That makes the band 0.29 eV wide at half its height in the cold, and 0.33 eV at 300 K. The classical barrier to capture and the Huang–Rhys factor are too sensitive to the small forces that were left on the initial structure to be given. Any error in HSE06's gap passes into these energies. Stiff modes rule the phonons' mean energy, and far softer ones the atoms' motion, so a Huang–Rhys factor made from that energy couldn't be trusted. In our tests in GaN, this method's emission peaks were 0.15 to 0.9 eV too low.", "The spin isn't settled, since with one unpaired electron the charge of +1 lies only about 0.06 eV higher than with three; and with no unpaired electrons the charge of 0 lies only about 0.06 eV higher than with two. Not every starting structure settled in the search for a distortion that traps a hole at a charge of −2, so a lower state at a charge of −1 may have been missed.", "This method gives each carrier all of its band edge's move from r²SCAN to HSE06, or none of it, though a carrier may really take a part. Carriers that several atoms near the defect share are given none, which may leave the calculated state too low at a charge of +2, +1 and 0. Carriers in a wide orbital are given all of it, which raises the calculated state by 1.4 eV at a charge of +2, and may be too much. So the energy at a charge of +2 or +1 turns on that, and isn't settled. That leaves the list of stable charges and the levels (+1/0) and (0/−1) unsettled.", "These further numbers aren't settled. At a charge of −1 the search for a trapped hole found one that is bound by 1.66 eV, but its level reached the gap's other edge, where this method can't follow it.", "These numbers aren't settled, and are only for information. The charges that came out stable are +1, 0 and −1. With the Fermi level at the valence-band top, the formation energy came out at 1.78 eV at a charge of +2 and 0.55 eV at +1. Counted from the valence-band top, the runs put the level (+1/0) at 0.71 eV and the level (0/−1) at 1.42 eV."]}, "run_times": {"this_property": ["Our DFT code, r²SCAN single point, 7 runs: from 9 s (18 atoms, 45 k-points) to 3.5 min (73 atoms, 1 k-point, spin-polarised, charged cell) on 4 vCPUs, summing to 14 min.", "Our DFT code, HSE06 single point with band energies (18 atoms, 54 k-points, bands at 2 k-points): 82 s on 16 vCPUs (AMD EPYC).", "Our DFT code, r²SCAN single point with band energies (18 atoms, 64 k-points, bands at 4 k-points): 10 s on 4 vCPUs (AMD EPYC).", "Our DFT code, r²SCAN DFPT Γ-point phonons, permittivity and Born charges with their ground state (18 atoms, 90 k-points, further k-points of its own for the field's response): 4.6 min on 4 vCPUs (Intel Xeon 6975P-C).", "pydefect, finite-size charge corrections, 28 runs: 2 to 5 s each on 4 vCPUs (AMD EPYC), summing to 73 s.", "Its runs, timed or not, include those on the perfect crystal, and any on an element, but not those behind its hull of competing phases."]}}